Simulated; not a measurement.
{"formula": "Sr2MgZn4Sn3", "space_group": "P-4m2", "property": "surface energy and work function", "of": {"face": "(1 1 2)", "termination": "ZnSn, with Sr2MgZn2Sn at 0.64 Å beneath it as cut"}, "method": {"name": "r²SCAN on a slab", "program": "dft", "known_error": "In our r²SCAN tests, work functions were 0.2 eV too low on average and up to 0.7 (37 faces of 16 crystals), and five elements' mean surface energies within 21% of measurement; compounds' are untested."}, "notes": ["The surface stress is rough: in our test on one face of a metal, it went from 0.8 to 1.9 N/m with the mesh and the thickness.", "The cut breaks 9.4 Sr–Zn (3.48 to 3.59 Å), 7.1 Sr–Sn (3.43 to 3.77 Å), 7.1 Zn–Sn (2.74 to 2.78 Å), 2.4 Mg–Sn (3.19 Å), 2.4 Mg–Zn (2.78 Å), 2.4 Sr–Mg (3.77 Å) and 2.4 Zn–Zn (3.19 Å) bonds per nm², for the two new faces together.", "The slab is bare and stoichiometric. A learned potential (PET-OMat) chose its cut and starting positions, from which r²SCAN relaxed it, with its middle held. A reconstruction may have been missed, and no other thickness was tried.", "The values leave out spin–orbit coupling."], "values": {"surface_energy_J_per_m2": 0.69, "work_function_eV": 3.83, "tensile_surface_stress_averaged_over_directions_N_per_m": 0.7, "outer_atoms_move_out_from_slab_middle_A": {"Zn": -0.32, "Sn": 0.25}}, "structure": {"cell": {"a": 4.515, "c": 11.637}, "sites": [["Sr", "2g", 0, 0.5, 0.2596], ["Mg", "1a", 0, 0, 0], ["Zn", "1c", 0.5, 0.5, 0.5], ["Zn", "1d", 0, 0, 0.5], ["Zn", "2g", 0, 0.5, 0.8605], ["Sn", "1b", 0.5, 0.5, 0], ["Sn", "2g", 0, 0.5, 0.6331]], "relaxed_in": "r²SCAN", "starting_structure": "a calculated one from the Alexandria database", "slab": {"atoms": 40, "thickness_A": 11.2, "surface_cell": {"a": 6.38, "b": 13.27, "gamma": 90.0}}}, "ground_state": {"method": "r²SCAN", "program": "dft", "energy_above_hull_meV_per_atom": 42, "magnetic_order": "none"}, "run_times": {"this_property": ["The learned potential PET-OMat, first guess at the structure, which DFT may not use (10 atoms): 7 s on 4 vCPUs (Intel Xeon).", "The learned potential PET-OMat, screening and relaxations of candidate slabs, 3 runs (at most 112 atoms): from 29 s (1 face) to 4.7 min (13 faces) on 16 vCPUs (AMD EPYC), summing to 5.8 min.", "r²SCAN relaxation in a fixed cell, 4 runs (cell with vacuum): from 29 s (10 atoms, 64 k-points, 5 steps) to 93 s (30 atoms, 32 k-points, 5 steps) on 16 vCPUs, summing to 4.5 min.", "r²SCAN single point, 7 runs: from 14 s (10 atoms, 864 k-points) to 2.0 min (40 atoms, 45 k-points, cell with vacuum) on 16 vCPUs (Intel Xeon), summing to 7.6 min.", "r²SCAN single point (10 atoms, 144 k-points, cell with vacuum): 1.8 min on 4 vCPUs (Intel Xeon).", "Together these used 4.9 vCPU-hours.", "These runs were for 4 cuts of its faces together."]}}